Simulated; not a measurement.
{"formula": "NpGa4", "space_group": "Imma", "property": "Bader charges", "method": {"name": "r²SCAN, with Bader's analysis of the density", "program": "our DFT code", "known_error": "In our tests on over 100 crystals, our DFT code's and VASP's mean charges of an element differed by 0.01 e in the median, and by about 0.3 e at most, in perchlorates, where our DFT code's match a calculation with all the electrons."}, "notes": ["Sites are numbered by element in the order of the structure's list, and are given only where an element's atoms differ by 0.05 e or more.", "A Bader charge is not an oxidation state: in a salt it's usually smaller, and in an alloy it also counts how the atoms share the space.", "Our own script averages the atoms' charges, and gives any maximum of the density on a bond between two like atoms of a non-metal or metalloid to those atoms.", "Electrons between the atoms, as in an electride, count as an atom's unless the density has a maximum there.", "The values leave out spin–orbit coupling.", "The remaining notes are on the crystal's structure and ground state.", "A partly filled 5f shell has several states in r²SCAN, and a calculation can end in one that is up to 0.1 eV per atom above the lowest, with another gap and another ranking of the magnetic orders. In our tests, r²SCAN's volumes for metals with moments on uranium, plutonium or americium ran from 6% too small to 15% too large.", "The ground state's moments on neptunium are the spins alone, without the orbital moments that spin–orbit coupling brings. The real moments on neptunium, and their order, may be quite different, and in many such metals they vanish.", "DFT can miss strong correlation in the 5f bands of neptunium, so the real states at the Fermi level may be quite different.", "r²SCAN can give a metal moments that are too large, or that the real one lacks, and can choose the wrong order."], "caution": "The crystal's structure or ground state is in some doubt; see the notes after the results.", "values": {"mean_charges_e": {"Np": 1.2, "Ga": -0.3}, "charges_of_unlike_sites_e": {"Ga1": -0.33, "Ga2": -0.21, "Ga3": -0.33}, "mean_basin_volumes_Å3": {"Np": 21.8, "Ga": 18.2}}, "structure": {"cell": {"a": 4.346, "b": 6.338, "c": 13.749}, "sites": [["Np", "4e", 0, 0.25, 0.3877], ["Ga", "4a", 0, 0, 0], ["Ga", "4e", 0, 0.25, 0.6084], ["Ga", "8h", 0, 0.0382, 0.8021]], "relaxed_in": "r²SCAN", "starting_structure": "a calculated one from the Materials Project"}, "ground_state": {"method": "r²SCAN", "program": "our DFT code", "energy_above_hull_meV_per_atom": 6, "magnetic_order": "antiferromagnetic"}, "notes_on_the_results": {"notes": ["The remaining notes are on the crystal's structure and ground state.", "In its magnetic order, a distortion shifts atoms by up to 0.01 Å, which is averaged out in the structure that is given."]}, "run_times": {"this_property": ["Our DFT code, r²SCAN single point with Bader charges (20 atoms, 294 k-points, spin-polarised): 6.3 min on 16 vCPUs (AMD EPYC)."]}}